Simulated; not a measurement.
{"material": "amorphous Si₅₄B₄₆ oxide", "nominal_atomic_percent": {"B": 16.61, "O": 63.9, "Si": 19.49}, "how_its_cells_were_made": "The learned potential PET-MAD-S 1.6 cooled 6 melts of about 97 atoms (starting temperature 4400 to 4500 K) at 120 K/ps, with its pressure corrected to DFT's, to 45% of their starting temperature, and then to 300 K in a few ps. VASP, in r²SCAN+rVV10 without spin, then relaxed each glass's atoms and volume at 0 K. Springs kept the hot anions from pairing. So fast a quench leaves more disorder than a real glass has, and the composition may really crystallise or unmix.", "cell": "Number 1 of 6. One cell's values scatter about the glass's.", "atoms_in_the_cell": {"B": 16, "O": 62, "Si": 19}, "structure": {"method": "A learned potential's quench, last relaxed in r²SCAN+rVV10 by our DFT code.", "cubic_cell_side_angstrom": 11.23, "positions_angstrom": {"B": [[9.11, 6.26, 1.19], [9.39, 2.98, 10.03], [5.84, 1.58, 9.8], [8.85, 1.65, 5.97], [1.77, 9.34, 9.98], [10.98, 7.05, 2.69], [5.06, 5.85, 9.26], [8.72, 10.69, 1.55], [1.12, 3.81, 6.59], [7.79, 2.35, 8.19], [10.88, 8.3, 10.34], [2.0, 10.78, 3.53], [3.36, 4.73, 10.72], [8.71, 1.86, 0.97], [8.63, 7.47, 10.3], [8.52, 5.36, 3.41]], "O": [[0.52, 3.31, 7.69], [2.32, 10.4, 9.31], [7.79, 7.52, 9.23], [2.24, 5.49, 10.49], [6.35, 9.49, 10.1], [0.14, 8.3, 3.05], [4.73, 4.51, 5.62], [4.78, 0.98, 2.48], [10.25, 6.93, 1.54], [2.47, 8.16, 10.08], [3.55, 0.05, 7.11], [6.12, 8.86, 7.56], [9.67, 10.16, 7.5], [4.62, 9.57, 5.42], [5.09, 0.89, 5.12], [8.42, 4.19, 4.06], [10.09, 1.2, 6.29], [5.23, 7.19, 9.42], [3.66, 2.76, 4.01], [0.63, 10.77, 3.5], [2.4, 3.45, 6.27], [6.27, 2.77, 3.74], [3.21, 3.54, 0.14], [6.62, 2.05, 8.81], [7.89, 2.0, 6.87], [5.32, 5.19, 8.09], [2.72, 10.48, 2.4], [7.49, 10.2, 1.18], [6.37, 0.78, 10.79], [4.84, 10.24, 0.83], [0.46, 9.41, 10.4], [6.74, 8.16, 5.08], [0.14, 7.05, 10.07], [4.52, 1.9, 9.76], [4.7, 7.05, 6.29], [2.5, 8.9, 7.14], [1.57, 7.08, 5.44], [2.64, 11.13, 4.68], [0.44, 4.71, 5.78], [10.14, 9.46, 5.02], [4.59, 5.1, 10.3], [10.85, 1.05, 8.82], [0.01, 8.18, 7.2], [0.15, 5.96, 3.42], [2.51, 5.05, 4.17], [9.2, 0.58, 0.91], [8.59, 6.54, 4.12], [8.52, 5.39, 2.04], [8.52, 6.45, 11.2], [9.54, 8.49, 10.45], [3.02, 0.95, 0.5], [8.21, 2.32, 2.14], [8.66, 2.68, 11.12], [8.55, 1.67, 4.63], [10.74, 3.22, 10.14], [0.93, 10.98, 7.05], [1.91, 2.13, 9.61], [1.85, 6.53, 8.08], [7.01, 5.8, 6.16], [8.82, 3.04, 8.78], [8.86, 7.71, 6.49], [9.44, 10.06, 2.53]], "Si": [[3.84, 0.05, 1.56], [0.44, 2.45, 9.05], [7.83, 7.02, 5.46], [9.96, 8.88, 6.52], [1.51, 7.65, 6.94], [3.17, 2.1, 10.62], [4.97, 1.85, 3.82], [5.44, 5.62, 6.54], [1.13, 5.71, 4.69], [7.87, 2.72, 3.63], [10.67, 9.69, 3.5], [6.28, 10.49, 0.12], [3.34, 3.95, 5.03], [1.7, 6.77, 9.69], [5.51, 8.45, 6.11], [3.99, 11.03, 5.57], [10.67, 0.23, 7.44], [2.31, 10.42, 7.69], [6.37, 8.28, 9.06]]}}, "density": {"method": "The volume that VASP's r²SCAN+rVV10 gave after the learned potential's quench.", "known_error": "It was 4% from the measured density (root mean square) in 45 oxide glasses and dense films.", "g_per_cm3": 1.99}, "thermal_conductivity": {"method": "Calculated by the harmonic theory of Allen and Feldman, in r²SCAN+rVV10 without spin, by our plane-wave PAW DFT code. That relaxed the cell's atoms again at its volume, to 0.003 eV/Å, and found its force constants by perturbation theory, at 500 eV and Γ. They were interpolated to 4×4×4 wavevectors, with the long-ranged forces of the Born charges. A mode's diffusivity sums its couplings to the others by the heat flux, and we gave that sum's delta function a Gaussian's standard deviation of 1.8 meV, which is four spacings of the lower half of the modes. The modes have Bose–Einstein statistics, and the structure is frozen at every temperature. Anharmonicity, the long free paths of sound waves, any electrons' heat and a film's interfaces are left out.", "known_error": "It usually reads low, and it failed its check on films. For about 55 bulk oxide glasses at room temperature, it gave a median 0.8 of the measured value, and 0.65 to 1.1 for eight in ten. About a quarter of those were measured as diffusivities, which we multiplied by our own heat capacities. For 19 oxide and nitride films the median was 0.8 too, but that range was 0.5 to 1.6, and it predicted the changes between one laboratory's films no better than assuming none. In–Zn and In–Ga–Zn oxides read 0.45 to 0.75, and no oxide of Hf or Zr could be checked. Other temperatures are nearly unchecked, and the cold values can be much lower still, as Si₃N₄'s was at 100 K.", "cautions": ["Some of these results are doubtful; see the notes after them."], "at_300_k_w_per_m_k": 0.693, "along_x_y_and_z_at_300_k_w_per_m_k": [0.723, 0.614, 0.743], "by_temperature_w_per_m_k": {"100 K": 0.347, "150 K": 0.472, "200 K": 0.565, "250 K": 0.637, "300 K": 0.693, "400 K": 0.775, "500 K": 0.831, "600 K": 0.869}, "notes_on_the_results": {"cautions": ["In this cell, some interpolated modes away from Γ are imaginary, and are left out."]}}, "dielectric_response": {"method": "Perturbation theory in r²SCAN+rVV10 by our DFT code, on a shifted 2×2×2 mesh, with the ions' part from the harmonic modes at Γ. One soft mode can dominate that part in a cell.", "known_error": "These weren't themselves checked against measurements. In 356 oxide cells both constants were a median 2% above those of a method in VASP, whose static constant erred by about 25% against measured oxides. That one was 1.6 to 1.8 times too high for five of nine films with much La or Zr, and only 0.4 to 0.6 of the four highest measured constants, those of Nb₂O₅, SrTa₂O₆, LaLuO₃ and a bismuth borate.", "electronic_dielectric_constant": 2.08, "static_dielectric_constant": 3.44, "mean_born_charges_e": {"B": 2.25, "O": -1.56, "Si": 3.19}}, "run_times": ["r²SCAN+rVV10 relaxation, perturbation theory with a field and Allen–Feldman sums in our DFT code (97 atoms): 397 s on 16 vCPUs (AMD EPYC)."]}